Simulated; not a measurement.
{"formula": "USe2Br2", "space_group": "P-1", "property": "magnetic ground state among collinear orders", "method": {"name": "r²SCAN+rVV10", "program": "dft", "known_error": "On compounds of Ce, Yb and the actinides in our tests, it told rightly whether a magnet has a net moment or is an antiferromagnet in 29 of 41, and gave moments to 30 of 43 that have no magnetic order. Its competing phases and elements may have used any of our builds. Put on one zero, their energies agreed within 0.13 meV per atom in nine of ten, but about one magnetic run in fifty ended in another state."}, "notes": ["The moments are spins alone, and a site's is that within a sphere whose radius is about 0.4 of its atom's shortest bond.", "The values with spin–orbit coupling rest on a further run, with no atom moved and the spins started along c. All the others leave it out. A small change in an actinide's spin doesn't show that the coupling matters little.", "A partly filled 5f shell has several states in r²SCAN, and a calculation can end in one that is up to 0.1 eV per atom above the lowest, with another gap and another ranking of the magnetic orders.", "The moments on uranium are the spins alone, without the orbital moment, which opposes the spin and is usually as large or larger. The real moments on uranium, and their order, may be quite different, or they may vanish.", "r²SCAN puts the filled 5f levels of uranium too high and the empty ones too low, so the real gap may be much wider than r²SCAN's, as it was by 1.5 to 2 eV in our tests of three dioxides.", "With spin–orbit coupling a gap in r²SCAN+rVV10 is usually too narrow, so it needn't be nearer the real one than the gap without."], "caution": "Some of these results are doubtful; see the notes after them.", "structure": {"cell": {"a": 7.125, "b": 7.47, "c": 7.485, "alpha": 66.5, "beta": 67.18, "gamma": 61.52}, "sites": [["U", "2i", 0.1438, 0.2078, 0.0019], ["Se", "2i", 0.0733, 0.5891, 0.6704], ["Se", "2i", 0.2494, 0.4645, 0.1275], ["Br", "2i", 0.1874, 0.9789, 0.7486], ["Br", "2i", 0.407, 0.8392, 0.2515]], "relaxed_in": "r²SCAN+rVV10", "starting_structure": "a calculated one from the Open Quantum Materials Database"}, "values": {"magnetic_order": "antiferromagnetic", "kind_of_order_is_decided_in_this_method": true, "net_moment_μB_per_formula_unit": 0.0, "site_moments_μB": {"U": [2.03, -2.03]}, "with_spin_orbit": {"sizes_of_spin_moments_μB": {"U": 1.89}}, "without_it_on_the_same_k_points": {"sizes_of_spin_moments_μB": {"U": 2.03}}, "list_of_orders": [{"order": "the ground state's order (spins opposed in all of the U–U pairs at 3.83 Å, none at 4.47 Å, none at 4.51 Å and none at 6.72 Å)", "energy_meV_per_magnetic_atom": -2.1}, {"order": "spins opposed in all of the U–U pairs at 3.83 Å, none at 4.47 Å, none at 4.51 Å and all at 6.72 Å", "energy_meV_per_magnetic_atom": -1.9}, {"order": "spins opposed in all of the U–U pairs at 3.83 Å, none at 4.47 Å, all at 4.51 Å and none at 6.72 Å", "energy_meV_per_magnetic_atom": -1.2}, {"order": "spins opposed in all of the U–U pairs at 3.83 Å, all at 4.47 Å, none at 4.51 Å and none at 6.72 Å", "energy_meV_per_magnetic_atom": -1.0}, {"order": "parallel spins", "energy_meV_per_magnetic_atom": 0}]}, "ground_state": {"method": "r²SCAN+rVV10", "program": "dft", "energy_above_hull_meV_per_atom": 0}, "notes_on_the_results": {"notes": ["By their coarse meshes of k-points, the list's energies can be several meV off.", "Spins are opposed in all of the U–U pairs at 3.83 Å and in none at 4.48 Å. The spins form alternating (2 −1 0) layers, 2.4 Å apart.", "This is the lowest state found from 22 collinear starts. The list's distances and energies, per U, are from rougher runs with fewer k-points, on the structure relaxed from parallel spins. With the two compared states relaxed and with the full k-points, this state lies 2.2 meV per U below parallel spins. The list leaves out further states, from −1.0 up."]}}